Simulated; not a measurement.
{"subject": "GaAlAs₂ with Mg on 3.12% of the Ga sites (3.4×10²⁰ cm⁻³)", "series": ["Dopants on 3.12% of the Ga sites of GaAlAs₂ (3.4×10²⁰ cm⁻³)", "Mg on Ga in GaAlAs₂"], "host": {"name": "GaAlAs₂", "space_group": "P-4m2", "conventional_vectors_ang": {"a": [0.0, -4.014, 0.0], "b": [4.014, 0.0, 0.0], "c": [0.0, 0.0, 5.669]}, "about": "Its lattice was relaxed beforehand in our DFT code, with r²SCAN. It's an ordered model of an alloy whose real crystals are usually disordered.", "conduction_edge_at": "R", "valence_edge_at": "Γ"}, "cell": {"about": "One neutral dopant in a periodic cell with the undoped lattice, so the dopants form an ordered array, all of them substitutional, with no pairs, clusters or compensating defects. It doesn't show whether so much can be dissolved, or how much of it would be active in a real sample. In particular, one neutral dopant can't form a negative DX centre by taking another's electron.", "formula": "Ga31Al32As64Mg", "nearest_dopants_apart_ang": 16.0, "vectors_ang": [[8.028, 8.028, 11.338], [8.028, -8.028, -11.338], [-8.028, 8.028, -11.338]]}, "structure": {"method": "r²SCAN in VASP 6.6.1 (our patched build), on a k-mesh of 3×3×3, through Γ, with our own optimiser. PBEsol first relaxed 6 starts with no symmetry in a cell of 64 atoms: the dopant on its site, with its neighbours moved out or in, with a bond broken in either of two ways, and shaken. r²SCAN then relaxed the lowest few there, each with the symmetry that it nearly had, and the best once more with no symmetry and a bond stretched. The lowest, and up to three others that might be lower at this concentration, were then relaxed in this cell. A form with less symmetry is taken only if it's lower by about 0.03 eV. In r²SCAN, a dopant whose valence differs from the replaced atom's began with a moment, and unless one is given lost it, or was lower without it. A hybrid's own relaxation, which wasn't run, might trap a carrier that this leaves free.", "site": "Ga site, beside 4 As", "point_group": "-42m", "keeps_the_site's_symmetry": true, "dopant's_move_ang": 0.0, "bonds_ang": ["As 2.546", "As 2.546", "As 2.546", "As 2.546"], "the_replaced_atom's_bonds_ang": ["As 2.460", "As 2.460", "As 2.460", "As 2.460"], "atoms_near_the_dopant_ang": ["Mg 0.000 0.000 0.000", "As 0.000 2.077 1.472", "As 2.077 0.000 -1.472", "As -2.077 0.000 -1.472", "As 0.000 -2.077 1.472", "Al 1.993 2.028 2.838", "Al 2.028 1.993 -2.838", "Al -2.028 -1.993 -2.838", "Al -1.993 -2.028 2.838", "Al -2.028 1.993 -2.838", "Al 1.993 -2.028 2.838", "Al 2.028 -1.993 -2.838", "Al -1.993 2.028 2.838", "Ga 0.000 4.020 0.024", "Ga 4.020 0.000 -0.024", "Ga 0.000 -4.020 0.024", "Ga -4.020 0.000 -0.025"]}, "lattice_strain": {"method": "r²SCAN in VASP 6.6.1 (our patched build): the doped cell's stress, less the undoped cell's and corrected for the plane waves' cutoff and the forces left on its atoms, over the host's stiffness. This is the strain that would free the cell, to first order, averaged over the dopant's orientations. It includes the free carriers' own effect. The bands below are at the undoped lattice, and the gap's further change is the undoped host's under this strain, in r²SCAN.", "known_error": "Against measured lattices, for 17 dopants in Si, Ge, diamond, GaAs, GaSb and two oxides, the median error in the strain over the dopants' density was 0.25 Å³, or 9%, with every sign right, which passed our check. In those oxides, Nb's in SrTiO₃ was 1% too large, and Sn's in In₂O₃ 37% too small. It has no layered host.", "mean_linear_strain_percent": 0.079, "by_axis_percent": {"across c": 0.072, "along c": 0.095}, "linear_strain_over_the_dopants'_density_ang3": 2.32, "gap's_further_change_eV": -0.008}, "bands": {"method": "Each method is a self-consistent run in VASP 6.6.1 (our patched build) on the structure above, with a Gaussian smearing of 0.08 eV and no spin–orbit coupling. Our own script unfolds its orbitals by projecting them on the host's Bloch states. A doped cell's band edge is where most of the weight of the host's edge state has gone, so the dopant's own states may lie in the gap beyond it. Where the dopant splits degenerate states, an edge or valley is the mean of those that fold onto one k-point of the cell. Changes are from the same cell with no dopant, and an edge's own shift is against the mean potential at the cores of the host's atoms beyond the dopant's neighbours. A share on an atom is that of the weight within all the atoms' spheres. Carriers count as free where over half of their orbital (or 35%, if that gives a whole number of them) lies on the host's few states nearest the edge, or nearly all on its nearest dozen, and the edge itself holds some. Two filled orbitals that share one such state evenly count as one. The plane waves reach 430 eV, with the PAW files Al_GW, As_GW, Ga_d_GW and Mg_GW. The undoped host's Fermi surface for that many carriers comes from fine k-meshes of its primitive cell, in the same method, at 0 K, and gives the rigid bands' values. The unfolded band's shift and slope at 4 pairs of k-points then give the values with the dopant, and those with the same carriers in a uniform background in its place. Those points lie away from the array's Bragg planes, on HSE06's surface for the nearest of 0.5, 1, 2 or 3 carriers in the cell. An ordered array also slows an orbital just by mixing in the host's states that it folds nearby, as a random alloy wouldn't. So the slope is divided by that which the same mixture of up to 14 of the nearest would have in the rigid bands. The Fermi level and the edges keep the array's repulsion between those states, except among nearly level ones, whose mean is taken. The optical mass is ne²/ε₀ωp², with ωp unscreened, so a measured plasma edge lies lower by about √ε∞. It has no enhancement by phonons. None of these functionals has the carriers' dynamical screening, which narrows a real doped crystal's gap, and only the hybrid has part of their exchange. The absorption edge is the lowest vertical transition that the carriers don't block, whether or not it's allowed, with no excitons or band tails. The band that holds no carriers is taken to shift as its edge does. The array folds host states near the valence edge onto each other, and the dopant's self-consistent potential mixes them. The scattering potential is the root-mean-square matrix element between those that first become nearly level, about 0.17 eV from the edge and 0.48 Å⁻¹ apart, times the cell's volume. Where a second band is nearly level at the same wavevector, the mean includes the element with it too, which may be zero by symmetry. In the Born approximation the rate of scattering between them goes as its square. It isn't a mobility, and says nothing of scattering between other states. It's left out where the dopant mixes them strongly with further levels.", "known_error": "The masses missed our check against measured plasma energies: for 10 pairs of host and dopant, HSE06's median error was 32%, and the meta-GGAs' 19 to 34%. In HSE06, Mo in In₂O₃ got no mass, and counts as a miss. P in Ge was within 1%, Sn in In₂O₃ about 10% too light, C in GaAs 45% too heavy, and Nb in SrTiO₃ 65% too light. Two labs' masses for Al in ZnO themselves differ by a factor of 1.8. The rise of the absorption edge, or of the Fermi level over the valence edge, missed our check: for 10 donors in oxides and GaN, HSE06's was always above the measured one, by a median of 0.24 eV, or 82%, and the meta-GGAs' by 0.23 to 0.29 eV. It had the right order in 39 of the 41 pairs of one lab's samples that differ by over 0.05 eV. The gap's narrowing by carriers missed our check: for Si in β-Ga₂O₃ and Zn in GaAs, HSE06 gave only about 12% of that inferred from measurements, and the meta-GGAs about 5%. In our tests on F in ZnO and Al in Si, a cutoff of 620 eV with finer grids moved the meta-GGAs' change of gap, Fermi level and mass by at most 1%. For Al in 54 atoms of Si, a finer k-mesh moved HSE06's by 3%, 1% and under 1%. The array's shape matters. For 147 dopants in two shapes of cell, scaled to one concentration, r²SCAN's change of gap differed by a median of 0.012 eV (28% of it), and for one in ten by over 0.04 eV, or more than its own size. Between two shapes of cell, for 120 donors and acceptors in r²SCAN, the dopant's effect on the Fermi level differed by a median of 0.006 eV (2% of its depth), and for one in ten by over 0.04 eV (9%). Its effect on the mass differed by under 4% of the mass for nine in ten.", "r²SCAN, a meta-GGA": {"k_mesh": "3×3×3, through Γ", "spin": "It was run without spin.", "outcome": "Each dopant gives 1 free hole to the host's valence band, or 3.4×10²⁰ cm⁻³.", "undoped_gap_eV": 1.448, "gap_change_eV": 0.01, "conduction_edge": {"shift_eV": 0.047, "weight_kept_percent": 95, "on_the_dopant_percent": 0.1, "split_between": [{"shift_eV": 0.029, "weight_percent": 81}, {"shift_eV": 0.155, "weight_percent": 14}]}, "valence_edge": {"shift_eV": 0.037, "weight_kept_percent": 96, "on_the_dopant_percent": 0.4}, "next_valleys": [{"band": "conduction", "at": "Γ", "from_the_edge_when_undoped_eV": 0.074, "change_eV": -0.003}, {"band": "conduction", "at": "0.94 of the way from Γ to M", "from_the_edge_when_undoped_eV": 0.304, "change_eV": -0.018}], "free_holes": {"with_the_dopant": {"fermi_level_below_the_valence_edge_eV": 0.114, "fermi_level_below_the_conduction_edge_eV": 1.572, "optical_mass_in_electron_masses": 0.487, "unscreened_plasma_energy_eV": 0.984}, "undoped_in_a_uniform_background": {"gap_change_eV": 0.007, "fermi_level_below_the_valence_edge_eV": 0.121, "absorption_edge's_rise_eV": 0.165, "optical_mass_in_electron_masses": 0.461, "unscreened_plasma_energy_eV": 1.01}, "undoped_with_rigid_bands": {"fermi_level_below_the_valence_edge_eV": 0.122, "absorption_edge's_rise_eV": 0.161, "optical_mass_in_electron_masses": 0.46, "optical_mass_by_axis": {"across c": 0.461, "along c": 0.458}, "unscreened_plasma_energy_eV": 1.01, "states_at_the_fermi_level_per_eV_cm3": 4.7e+21}, "rigid_bands'_change_with_spin_orbit_coupling": {"fermi_level's_depth_eV": 0.074, "optical_mass_percent": 24}}, "band_at_the_fermi_surface": {"slope_over_the_undoped_band's": 0.94, "at_each_pair_of_k_points": [0.94, 0.94, 0.95, 0.95], "with_only_the_seven_nearest_put_down_to_the_array": 0.94, "with_the_array's_own_slowing": 0.92, "weight_kept_percent": 93, "on_the_dopant_percent": 0.5, "mostly_in_its_shell": "p", "on_the_replaced_atom_when_undoped_percent": 0.4}, "scattering_potential_for_holes_eV_ang3": 36.0, "notes": ["It's given no absorption edge with the dopant, since the conduction band wasn't followed at that transition's k-point."]}, "TASK, a meta-GGA made for band gaps": {"k_mesh": "3×3×3, through Γ", "spin": "It was run without spin.", "outcome": "Each dopant gives 1 free hole to the host's valence band, or 3.4×10²⁰ cm⁻³.", "undoped_gap_eV": 1.992, "gap_change_eV": 0.011, "conduction_edge": {"shift_eV": 0.053, "weight_kept_percent": 94, "on_the_dopant_percent": 0.1, "split_between": [{"shift_eV": 0.024, "weight_percent": 50}, {"shift_eV": 0.073, "weight_percent": 41}]}, "valence_edge": {"shift_eV": 0.042, "weight_kept_percent": 96, "on_the_dopant_percent": 0.3}, "next_valleys": [{"band": "conduction", "at": "Γ", "from_the_edge_when_undoped_eV": 0.161, "change_eV": -0.003}, {"band": "conduction", "at": "0.94 of the way from Γ to M", "from_the_edge_when_undoped_eV": 0.354, "change_eV": -0.017}], "free_holes": {"with_the_dopant": {"fermi_level_below_the_valence_edge_eV": 0.117, "fermi_level_below_the_conduction_edge_eV": 2.12, "optical_mass_in_electron_masses": 0.486, "unscreened_plasma_energy_eV": 0.985}, "undoped_in_a_uniform_background": {"gap_change_eV": 0.007, "fermi_level_below_the_valence_edge_eV": 0.126, "optical_mass_in_electron_masses": 0.458, "unscreened_plasma_energy_eV": 1.02}, "undoped_with_rigid_bands": {"fermi_level_below_the_valence_edge_eV": 0.126, "optical_mass_in_electron_masses": 0.457, "optical_mass_by_axis": {"across c": 0.459, "along c": 0.453}, "unscreened_plasma_energy_eV": 1.02, "states_at_the_fermi_level_per_eV_cm3": 4.5e+21}}, "band_at_the_fermi_surface": {"slope_over_the_undoped_band's": 0.94, "at_each_pair_of_k_points": [0.93, 0.94, 0.94, 0.94], "with_only_the_seven_nearest_put_down_to_the_array": 0.94, "with_the_array's_own_slowing": 0.91, "weight_kept_percent": 93, "on_the_dopant_percent": 0.4, "on_the_replaced_atom_when_undoped_percent": 0.4}, "scattering_potential_for_holes_eV_ang3": 35.0}, "LAK, a meta-GGA made for gaps and bonding": {"k_mesh": "3×3×3, through Γ", "spin": "It was run without spin.", "outcome": "Each dopant gives 1 free hole to the host's valence band, or 3.4×10²⁰ cm⁻³.", "undoped_gap_eV": 1.812, "gap_change_eV": 0.002, "conduction_edge": {"shift_eV": 0.043, "weight_kept_percent": 94, "on_the_dopant_percent": 0.1, "split_between": [{"shift_eV": 0.018, "weight_percent": 50}, {"shift_eV": 0.06, "weight_percent": 41}]}, "valence_edge": {"shift_eV": 0.041, "weight_kept_percent": 96, "on_the_dopant_percent": 0.4}, "next_valleys": [{"band": "conduction", "at": "Γ", "from_the_edge_when_undoped_eV": 0.144, "change_eV": -0.002}, {"band": "conduction", "at": "0.94 of the way from Γ to M", "from_the_edge_when_undoped_eV": 0.248, "change_eV": -0.013}], "free_holes": {"with_the_dopant": {"fermi_level_below_the_valence_edge_eV": 0.112, "fermi_level_below_the_conduction_edge_eV": 1.926, "optical_mass_in_electron_masses": 0.507, "unscreened_plasma_energy_eV": 0.965}, "undoped_in_a_uniform_background": {"gap_change_eV": 0.004, "fermi_level_below_the_valence_edge_eV": 0.12, "absorption_edge's_rise_eV": 0.139, "optical_mass_in_electron_masses": 0.477, "unscreened_plasma_energy_eV": 0.995}, "undoped_with_rigid_bands": {"fermi_level_below_the_valence_edge_eV": 0.12, "absorption_edge's_rise_eV": 0.136, "optical_mass_in_electron_masses": 0.476, "optical_mass_by_axis": {"across c": 0.476, "along c": 0.475}, "unscreened_plasma_energy_eV": 0.996, "states_at_the_fermi_level_per_eV_cm3": 4.6e+21}}, "band_at_the_fermi_surface": {"slope_over_the_undoped_band's": 0.94, "at_each_pair_of_k_points": [0.94, 0.94, 0.94, 0.94], "with_only_the_seven_nearest_put_down_to_the_array": 0.93, "with_the_array's_own_slowing": 0.91, "weight_kept_percent": 92, "on_the_dopant_percent": 0.6, "mostly_in_its_shell": "p", "on_the_replaced_atom_when_undoped_percent": 0.5}, "scattering_potential_for_holes_eV_ang3": 36.0, "notes": ["It's given no absorption edge with the dopant, since the conduction band wasn't followed at that transition's k-point."]}, "no_result": {"HSE06": "It wasn't run in this cell."}, "agreement": "The methods agree on the number of free carriers. At the undoped lattice the gap changes by no more than 0.01 eV in r²SCAN and LAK, and widens in TASK. Against the rigid bands', the optical mass changes by no more than 8% in r²SCAN, TASK and LAK."}, "run_times": ["PBEsol relaxation of a doped cell in VASP, 6 runs (64 atoms): 205 to 297 s each on 8 vCPUs (AMD EPYC).", "r²SCAN relaxation of a doped cell in VASP, 3 runs (64 to 128 atoms): 2,358 to 9,635 s each on 32 vCPUs (AMD EPYC, Intel Xeon).", "r²SCAN bands of the doped cell in VASP (128 atoms): 4,650 s on 32 vCPUs (AMD EPYC).", "r²SCAN bands of the undoped cell in VASP (128 atoms): 3,689 s on 32 vCPUs (AMD EPYC).", "r²SCAN bands of the undoped cell with carriers in a uniform background in VASP (128 atoms): 3,928 s on 32 vCPUs (AMD EPYC).", "TASK bands of the doped cell in VASP (128 atoms): 3,343 s on 32 vCPUs (Intel Xeon).", "TASK bands of the undoped cell in VASP (128 atoms): 3,321 s on 32 vCPUs (AMD EPYC).", "TASK bands of the undoped cell with carriers in a uniform background in VASP (128 atoms): 4,847 s on 32 vCPUs (AMD EPYC).", "LAK bands of the doped cell in VASP (128 atoms): 3,854 s on 32 vCPUs (AMD EPYC).", "LAK bands of the undoped cell in VASP (128 atoms): 3,050 s on 32 vCPUs (Intel Xeon).", "LAK bands of the undoped cell with carriers in a uniform background in VASP (128 atoms): 3,366 s on 32 vCPUs (AMD EPYC).", "r²SCAN stress of the doped cell in VASP (128 atoms): 2,928 s on 32 vCPUs (AMD EPYC).", "r²SCAN stress of the undoped cell in VASP (128 atoms): 5,130 s on 32 vCPUs (AMD EPYC)."]}